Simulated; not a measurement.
{"formula": "C14H13N3O2", "space_group": "P-1", "property": "spin–orbit splittings at the band edges", "method": {"name": "r²SCAN with spin–orbit coupling", "program": "dft", "known_error": "In our tests on 11 semiconductors with no atom heavier than tellurium, r²SCAN's split-off energies were typically 5% under the measured ones (in Carrier and Wei, arXiv:cond-mat/0403409), while its gaps are usually too narrow, and its spin splittings have had only one test against measurement (Sakano et al., arXiv:1205.3005)."}, "notes": ["The bands, and so the gap, were made self-consistent with spin–orbit coupling, with no atom moved.", "The crystal has an inversion, which with time reversal keeps every level twofold, so no band's spins are split.", "Coordinates of k are in the reciprocal axes of the conventional cell.", "The remaining notes are on the crystal's structure and ground state.", "In a crystal of molecules, the gap in r²SCAN+rVV10 was typically 35 to 45% narrower than by G₀W₀ in our tests."], "values": {"r²SCAN_gap_without_the_coupling_eV": 3.3, "r²SCAN_gap_with_the_coupling_eV": 3.3, "valence_top_at": "zone-boundary point k = (0.5, 0, 0)", "conduction_bottom_at": "near k = (0.21, −0.08, 0.4)", "valence_spin_splitting_meV": 0, "valence_spin_splitting_coefficient_α_eV_Å": 0, "conduction_spin_splitting_meV": 0, "conduction_spin_splitting_coefficient_α_eV_Å": 0}, "structure": {"cell": {"a": 7.486, "b": 8.282, "c": 10.957, "alpha": 80.03, "beta": 71.29, "gamma": 70.56}, "sites": [["C", "2i", 0.0216, 0.2002, 0.2129], ["C", "2i", 0.0803, 0.3078, 0.4134], ["C", "2i", 0.0927, 0.7329, 0.5667], ["C", "2i", 0.1228, 0.7887, 0.6688], ["C", "2i", 0.1327, 0.7646, 0.2275], ["C", "2i", 0.2172, 0.2902, 0.2917], ["C", "2i", 0.2491, 0.7123, 0.0931], ["C", "2i", 0.332, 0.1665, 0.8749], ["C", "2i", 0.3356, 0.3172, 0.7965], ["C", "2i", 0.3736, 0.8497, 0.8905], ["C", "2i", 0.3785, 0.0163, 0.8152], ["C", "2i", 0.3836, 0.3123, 0.6635], ["C", "2i", 0.4066, 0.331, 0.2719], ["C", "2i", 0.4305, 0.1554, 0.6133], ["H", "2i", 0.0029, 0.1573, 0.1307], ["H", "2i", -0.0159, 0.848, 0.2301], ["H", "2i", 0.1129, 0.3513, 0.4892], ["H", "2i", 0.1206, 0.6503, 0.292], ["H", "2i", 0.2033, 0.7194, 0.4736], ["H", "2i", 0.1774, 0.647, 0.0532], ["H", "2i", 0.2067, 0.8321, 0.263], ["H", "2i", 0.2551, 0.8222, 0.6579], ["H", "2i", 0.2987, 0.1652, 0.9789], ["H", "2i", 0.3037, 0.4372, 0.8378], ["H", "2i", 0.3985, 0.6286, 0.0878], ["H", "2i", 0.3879, 0.4267, 0.5995], ["H", "2i", 0.4696, 0.1469, 0.5097], ["O", "2i", 0.2628, 0.8685, 0.012], ["O", "2i", 0.4219, 0.4081, 0.3521], ["N", "2i", 0.1891, 0.2377, 0.1925], ["N", "2i", 0.4287, 0.0098, 0.6871], ["N", "2i", 0.4529, 0.7023, 0.8448]], "relaxed_in": "r²SCAN+rVV10", "starting_structure": "a measured one from the Crystallography Open Database"}, "ground_state": {"method": "r²SCAN+rVV10", "program": "dft", "energy_above_hull_meV_per_atom": 232, "magnetic_order": "none"}, "notes_on_the_results": {"notes": ["Without the coupling, neither edge is a threefold level that lies clear of the other bands, so no split-off energy is given.", "The remaining notes are on the crystal's structure and ground state.", "Its volume ends 7% smaller than in the measured structure from which it began. The calculation leaves out thermal and zero-point expansion."]}, "run_times": {"this_property": ["r²SCAN single point, 2 runs (64 atoms): 5 s (18 k-points) and 19 s (75 k-points) on 16 vCPUs (AMD EPYC).", "r²SCAN single point with band energies, 4 runs (64 atoms, 18 k-points): from 20 s (bands at 15 k-points) to 30 s (bands at 54 k-points) on 16 vCPUs (Intel Xeon), summing to 93 s.", "r²SCAN+SOC single point with band energies (64 atoms, 18 k-points, with a search for the band edges over many further k-points): 18 s on 16 vCPUs (AMD EPYC).", "Together these used 36 vCPU-minutes."]}}